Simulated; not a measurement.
{"formula": "BaSnO3", "space_group": "Pm-3m", "property": "point defect", "of": {"defect": "Sn on Ba's site"}, "method": {"name": "r²SCAN supercell at one k-point, searched from several starting structures in PBEsol, relaxed in VASP, given its energies by single points in our DFT code, corrected for its size, and set against HSE06's band edges, with VASP's changes of energy in a larger supercell of 130 atoms", "program": "VASP 6.6.1 for the supercells' structures, with our DFT code for their energies, our DFT code for the band edges and the permittivity, and pydefect 0.10.1 for the correction", "known_error": "This sort of defect wasn't checked systematically, but donors' levels deeper than 0.1 eV were 0.4 eV from measured ones on average, and anion vacancies' 0.6 eV; formation energies were 0.5 eV off for Schottky and Frenkel pairs, nearly all in halides, and a like calculation of neutral oxygen vacancies was 0.8 eV off; those tests had no larger supercell. All those tests but the oxygen vacancies' had VASP's energies for the supercells, and not our DFT code's. The cells weren't relaxed again in our DFT code, which would usually change the energies only slightly. A capture's relaxation and emission peak are more sensitive to that."}, "notes": ["Charges from +2 to 0 were calculated, in a supercell of 60 atoms whose images lie 10.1 Å apart. There, at one mean-value k-point, away from Γ, VASP relaxed nine defect structures with PBEsol, and then, with r²SCAN, the best at each charge that the defect held. A relaxation stops, often at its first step in the second functional, once it is predicted to gain under 4 meV more in the first or 8 meV in the second, and that gain is counted. One that runs out of steps may have up to 50 meV left. The size correction (after Kumagai and Oba) uses a static permittivity of 18.3.", "Places off the site weren't searched at a charge of +2, and so small an ion may lie lower at one. Only the nearest neighbours are listed, so longer bonds may be left out. HSE06 often makes so wide a gap too narrow, by a few tenths of an eV or, in the widest, by over 2 eV, so levels may lie further from one edge or both than is given, and one just inside the true gap may be missed. The edges' error also passes into the formation energies of charged states, and of those with a shallow or localised carrier.", "The remaining notes are on the crystal's structure and ground state.", "The gap of an oxide of Zn, Cd, In or tetravalent Sn in r²SCAN is often half the real one."], "caution": "Some of these results are doubtful; see the notes after them.", "values": {"host_band_gap_eV": 2.51, "stable_charges": [2, 0], "further_charges_may_be_stable": true, "transition_levels": [{"charges": "+2/0", "above_valence_band_eV": 1.58, "below_conduction_band_eV": 0.94}], "formation_energy_with_fermi_level_at_valence_band_top_eV": {"+2": -1.81, "+1": -0.14, "0": 1.34}, "formation_energy_with_fermi_level_in_mid_gap_eV": 0.7, "growth_for_these_energies": {"favours_the_defect": "most", "chemical_potentials_from_elements_at_0_K_eV": {"Sn": 0.0, "Ba": -3.9}, "in_equilibrium_with": ["elemental Sn", "solid SnO₂ from the Materials Project"]}, "opposite_growth": {"chemical_potentials_from_elements_at_0_K_eV": {"Sn": -4.12, "Ba": -4.89}, "in_equilibrium_with": ["O₂ gas at 1000 K and 1 bar", "solid Ba₄Sn₃O₁₀ (structure by analogy)"], "adds_to_formation_energy_eV": 3.13}, "capture_of_a_carrier": {"charge_before": 0, "captures": "hole", "zero_phonon_line_eV": 1.48, "relaxation_energy_eV": null, "mean_phonon_energy_meV": null, "huang_rhys_factor": null, "classical_barrier_to_nonradiative_capture_eV": null, "emission_peak_if_radiative_eV": null, "emission_width_at_300_K_eV": null}}, "structure": {"cell": {"a": 4.131}, "sites": [["Ba", "1a", 0, 0, 0], ["Sn", "1b", 0.5, 0.5, 0.5], ["O", "3c", 0, 0.5, 0.5]], "relaxed_in": "r²SCAN", "starting_structure": "a measured one from the Crystallography Open Database"}, "ground_state": {"method": "r²SCAN", "program": "our DFT code", "energy_above_hull_meV_per_atom": 0, "magnetic_order": "none"}, "notes_on_the_results": {"notes": ["Aligned by the mean electrostatic potential, HSE06's valence-band top lies 0.83 eV below r²SCAN's, and its conduction-band bottom 0.12 eV above r²SCAN's, whose gap is 1.56 eV with the supercell's settings. These values leave out spin–orbit coupling, which hardly changes the ground state's gap. Unless it is said below, a deep level stays put while those edges move, so its depth changes by that edge's shift.", "The formation energies and levels are from single points in our DFT code with r²SCAN, at the same k-point, on the structures that VASP relaxed: the perfect cell's and the defect's at charges of +2, +1 and 0. The elements' energies are our DFT code's too, as the chemical potentials are. The structures, the spins, the orbitals that decide which states count, the changes in the larger supercell and the relaxation that follows a capture are VASP's. So are r²SCAN's own gap and band edges above, and the energy by which the perfect crystal traps a carrier, which therefore compares only roughly with the energies here.", "With r²SCAN, VASP also relaxed the states that are stable or nearly so in a larger supercell, of 130 atoms whose images lie 13.1 Å apart, and corrected them likewise. That changed their energies by −0.04 eV at +2, −0.01 eV at +1 and −0.03 eV at 0. The results include those changes, while the structures, the relaxation that follows a capture and any other state's energy are the first cell's. Counting from the valence-band top, the first cell alone gave (+2/0) at 1.57 eV.", "The level (+2/0) takes more than one electron at once, but there the charge +1 lies 0.09 eV higher, so near that a negative U isn't shown.", "At a charge of +2, it has 6 O at 2.11 to 2.21 Å, where Ba had 12 O at 2.92 Å (of which 6 O are now 3.46 to 3.78 Å away), and lies 0.9 Å off the site. At a charge of 0, it has 8 O at 2.38 to 3.06 Å, where Ba had 12 O at 2.92 Å (of which 4 O are now 3.43 to 3.47 Å away), and lies 0.5 Å off the site.", "At a charge of 0 the defect can capture a hole from the valence-band top, which frees 1.48 eV. The energy that the atoms then give to phonons is uncertain, since before they move the captured carrier may lie partly in a band, so it isn't given, and nor is what follows from it. Any error in HSE06's gap passes into these energies. This capture is at the level (+1/0), 1.48 eV above the valence-band top and 1.03 eV below the conduction-band bottom. That isn't among the levels above, since the state at a charge of +1 misses being stable by 0.09 eV where it comes nearest. In that state, with one unpaired electron and 44% of the atoms' spin on one Sn, it has 6 O at 2.17 to 2.44 Å, where Ba had 12 O at 2.92 Å (of which 6 O are now 3.36 to 3.66 Å away), and lies 0.7 Å off the site. The hole is taken from its band's edge, though by this method it first traps itself in this crystal, by 0.23 eV, which would lower the zero-phonon line by as much.", "No run was made at a negative charge, since the search stops where PBEsol shows no level of the defect's own for more electrons, so such a state isn't ruled out.", "O₂ is taken as no richer than at 1000 K and 1 bar, and all else is at 0 K. With the Fermi level less than 0.91 eV above the valence-band top its energy is below zero, so it would form until it had pushed the Fermi level back."]}, "run_times": {"this_property": ["Our DFT code, r²SCAN single point, 5 runs: from 4 s (5 atoms, 128 k-points) to 54 s (60 atoms, 1 k-point, spin-polarised, charged cell) on 4 vCPUs, summing to 1.8 min.", "Our DFT code, HSE06 single point (5 atoms, 128 k-points): 8 s on 16 vCPUs (AMD EPYC).", "Our DFT code, r²SCAN single point with band energies (5 atoms, 256 k-points, bands at 4 k-points): 4 s on 4 vCPUs (AMD EPYC).", "Our DFT code, r²SCAN DFPT Γ-point phonons, permittivity and Born charges with their ground state (5 atoms, 256 k-points, further k-points of its own for the field's response): 19 s on 4 vCPUs (AMD EPYC).", "pydefect, finite-size charge corrections, 10 runs: 2 to 3 s each on 4 vCPUs, summing to 26 s.", "Its runs, timed or not, include those on the perfect crystal, and any on an element, but not those behind its hull of competing phases."]}}